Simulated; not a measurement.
{"step": "Ni(Me-amd)2* → Ni(CH3NC(CH3)NCH2)(Me-amd)* + H*", "covered_by": "N(CH3)2*, 4 in the cell, or 2.6 a nm²", "abbreviations": {"Me-amd": "N,N'-dimethylacetamidinate, C4H9N2"}, "face": "NiSi(111)", "about": "Part of a network of reactions for the thermal atomic layer deposition of NiSi on itself. The slab was cut from the crystal at rev-vdW-DF2's lattice (a = 5.156, b = 3.364, c = 5.600 Å), and is 8.2 Å thick, with its lowest 57% of atoms held and Ni and Si outermost. In rev-vdW-DF2 it had the lowest surface energy, by only 1 to 3%, of 39 endings of 9 low-index faces that aren't polar, each in its smallest cell, at chemical potentials midway between those of the film's equilibria with its two neighbouring solids. In rev-vdW-DF2's tests of this slab with Cl, CO and an adatom, a finer k-mesh than the energies' moved an energy of adsorption by up to 0.01 eV (0.8%), a wider cell (where the site was the same) by 0.009 eV (0.7%), and more held layers by 0.03 eV (2.3%), where the percentages are of those energies' mean size.", "method": "Plane-wave PAW DFT in our DFT code. rev-vdW-DF2 made the structures and vibrations, from starts that learned potentials proposed, and r²SCAN+rVV10, optB88-vdW and RPBE are single points on those structures. optB88-vdW is close kin to rev-vdW-DF2, so their agreement shows little. RPBE has no dispersion, so it binds large fragments too weakly, to the slab and to each other. A star marks what is adsorbed. Energies are electronic, with no zero-point energy unless they say so. PET-MAD ran with D3 dispersion. The slab is Ni56Si64, with its lowest 68 atoms held, in a cell of 1.54 nm² by 27.5 Å, with a dipole correction. Its k-mesh is 2×2 shifted for structures and 3×3 shifted for energies, which are extrapolated from a Gaussian smearing of 0.2 eV. Each energy had a search for lower electronic states. rev-vdW-DF2's also tested for a magnet, and the other methods have spin only where it found one. In a bond or a structure the slab's atoms are marked (s) and the layer's (l), and z is from the slab's highest atom under the layer alone. Atoms count as bonded within 1.22 times the sum of their covalent radii plus 0.1 Å, and hollows of different stacking aren't told apart. Wavenumbers are with the slab held still, so by the reduced mass the stretch of a bond to one of its atoms is too low, by up to about half where that atom is much the lighter. The layer is held still too, so the stretch of a heavy atom's bond to one of its light atoms can be several times too low. The layer's copies are spectators, and whatever the equation names is added to them. Every structure has that same count, which stay whole on the slab but are arranged anew, and its energy is taken against the layer alone, as its own search arranged it, which needn't be the lowest way. What is added can squeeze the spectators into the rest of a small cell, which can cost more than on a wide face at this coverage. Only a metal atom that is added, bare or in a complex, may bond to spectators, and not if one of its ligands is their like. Any other bond to one counts as another species, and so as another step. Whether such a layer would form, or last at a process's temperature, isn't tested here. Each reactant and product is at its lowest found, in a cell of its own with the whole layer. But Ni(Me-amd)2* was sought by landing the free molecule, so a lower form may lie behind a barrier. A path may pass through such a form, and the values still count from the given one.", "the_layer_alone_in_rev-vdW-DF2": {"copies_by_their_bonds": {"N to 1 Si": 4}}, "search": "The learned potential PET-MAD began 18 scans and 40 guesses with the bonds half made, tried tops in 80 further arrangements of the spectators, and refined the lowest. DFT tried 3 of its lowest paths, and a lower one may exist. Moves between sites, of the spectators too, are taken to be faster than the step.", "known_errors": ["Against 15 barriers of small molecules on Ru, Rh, Ir and NiAl, derived from measurements (three are those of functionals that match molecular beams, one of them RPBE), the mean absolute error was 0.41 eV (46% of the mean size) in rev-vdW-DF2, 0.50 (55%) in r²SCAN+rVV10, 0.35 (39%) in optB88-vdW and 0.16 (18%) in RPBE. On average rev-vdW-DF2 put the 7 from the gas 0.56 eV (77%) too low, the 5 splittings on the surface 0.29 eV (31%) too low and the 3 recombinations 0.28 eV (22%) too high. In rev-vdW-DF2, 29 differences between them of over 0.2 eV (0.87 on average) were 58% off, and 86% had the right sign. So rev-vdW-DF2 missed our pass mark (0.2 eV and 25%, with differences under 50% off and 85% right in sign). RPBE met it. Trends between faces are barely tested. No measured case had a halogen, a precursor or a large ligand, or was on Mo or a silicide.", "In all 26 whole reactions that were checked against tabulated enthalpies (of metal halides, carbonyls and RuO₄), all four methods put the way from the gaseous precursor to the film too far uphill, by a mean 1.6 to 1.9 eV a molecule (47% to 57% of the mean size). Their spread doesn't show this error, and how it's shared among the steps is unknown.", "That check is of clean faces. Among spectators only two values were checked, water's binding among O on Ru and CO's barrier to burning among O on Rh (with 0.44 of a layer, against the measured 0.5), and the mean absolute error was 0.18 eV (20% of the mean size) in rev-vdW-DF2, 0.33 (37%) in r²SCAN+rVV10, 0.18 (21%) in optB88-vdW and 0.27 (30%) in RPBE. These are too few for a pass.", "A lower arrangement may exist. A fragment that is no step's reactant has seldom had such a start.", "Of 161 random states and tops on covered faces, a search twice as long from another seed found one lower by over 0.1 eV for 29 (18%), by 1.12 eV at most, and only a higher one for 25. It found one for 1 of the 2 that had none.", "In 14 random cases with no spin in the narrower cells, VASP's r²SCAN+rVV10 gave the saddles' heights over their two ends within 0.008 eV of this program's on average (1.0% of their mean size), and 0.04 eV at worst."], "outcome": "On the lowest proposed path DFT couldn't converge this step's saddle, so the barrier is only an estimate, which may be too high or too low. The top is no stationary point: DFT relaxed it with its reacting coordinates held where PET-MAD's path was highest, and with springs on any other bond within the adsorbate that was about to part. ", "top_above_the_reactants_eV": {"clean": {"rev-vdW-DF2": 1.41, "r²SCAN+rVV10": 1.48, "optB88-vdW": 1.42, "RPBE": 1.4}}, "top_above_the_free_molecule_eV": {"clean": {"rev-vdW-DF2": -3.47, "r²SCAN+rVV10": -3.86, "optB88-vdW": -3.54, "RPBE": -0.96}}, "entrance": "PET-MAD pressed the molecule through the layer onto the slab and lifted it off in several ways, and DFT relaxed only the highest point of the lowest one or two, with the height of its centre held and springs that keep its bonds from stretching far, which can raise it. A point whose layer then moved by over 0.8 Å is passed over, so the easiest way in may be lower. It lay 5.5 Å from the slab, and at -0.18 eV against the free molecule in rev-vdW-DF2. So no clear barrier over the gas was seen, but the potential may hide one further in. The layer moved by up to 0.5 Å in that relaxation, so a point further in may lie higher.", "in_rev-vdW-DF2": {"apart": {"Ni(Me-amd)2*": "Ni to 2 Ni and 3 Si; N to 1 Ni; N to 1 Si (×2)"}, "at_the_top": {"bonds_to_the_slab_Å": {"Ni1–Si(s)": [2.17, 2.22, 2.39], "Ni1–Ni(s)": [2.58, 2.6], "N6–Ni(s)": [2.06], "N12–Si(s)": [1.88], "H19–Si(s)": [1.55], "N21–Si(s)": [1.97]}, "own_bonds_Å": {"C2–N6": 1.46, "N6–C7": 1.31, "C7–C8": 1.5, "Ni1–N12": 2.17, "C7–N12": 1.38, "N12–C13": 1.47, "C17–N21": 1.35, "N21–C22": 1.37, "C22–C23": 1.5, "Ni1–N27": 1.92, "C22–N27": 1.32, "N27–C28": 1.46}, "bader_charge_e": -1.85, "bader_charges_e": {"Ni1": -0.1, "C2": 0.34, "N6": -1.11, "C7": 0.99, "C8": 0.02, "N12": -1.36, "C13": 0.31, "C17": 0.41, "N21": -1.38, "C22": 0.98, "C23": 0.01, "N27": -1.1, "C28": 0.33}, "work_function_eV": {"the_layer_alone": 3.89, "with_it": 2.76}, "moment_of_the_cell_μB": 0.42, "wavenumbers_cm-1": "473i 85 94 106 111 120 123 145 161 168 176 194 195 201 216 224 237 240 252 257 274 288 308 336 347 359 376 402 411 501 529 545 547 588 601 605 745 800 808 901 956 961 998 1001 1027 1064 1071 1076 1096 1108 1111 1131 1144 1158 1242 1305 1335 1349 1354 1378 1381 1402 1408 1414 1418 1422 1427 1431 1435 1445 1448 1452 1454 1525 1551 1630 2879 2912 2922 2924 2935 2959 2981 2984 2987 3002 3007 3013 3019 3024 3056 3062 3128", "to_the_nearest_spectators_Å": ["H3–H(l) 2.19", "H3–H(l) 2.20", "H30–H(l) 2.43"]}}, "notes": ["In RPBE the reactant lies above the free molecule at this structure, so barriers and rates from that state mean little there."], "notes_on_the_results": {"doubts": ["Ni(Me-amd)2*, with the layer, moves an atom of the slab by about 0.92 Å, so it doesn't simply lie on the face as that was cut.", "The top, with the layer, moves an atom of the slab by about 0.8 Å, so it doesn't simply lie on the face as that was cut."]}, "run_times": ["a search for a fragment's layers with the learned potential PET-MAD (228 atoms): 10,190 s on 16 vCPUs (Intel Xeon).", "anneals by molecular dynamics, and relaxations with a learned potential, and not DFT (156 atoms): 132 s on one shared H100.", "relaxations with a learned potential, and not DFT (156 atoms): 4 s on one shared H100.", "rev-vdW-DF2 relaxation of a slab in our DFT code, 5 runs (156 atoms): 278 to 933 s each on 16 vCPUs (AMD EPYC, Intel Xeon).", "rev-vdW-DF2 single point on a slab in our DFT code, with a search for lower electronic states, 3 runs (156 atoms): 68 to 807 s each on 16 vCPUs (AMD EPYC, Intel Xeon).", "a search for a fragment's poses with the learned potential PET-MAD (151 atoms): 2,340 s on 16 vCPUs (Intel Xeon).", "a search for a step's saddles with the learned potential PET-MAD, 2 runs (151 to 187 atoms): 2,033 to 3,706 s each on 16 vCPUs (AMD EPYC, Intel Xeon).", "a search for a fragment's poses among spectators with the learned potential PET-MAD (187 atoms): 3,908 s on 16 vCPUs (Intel Xeon).", "rev-vdW-DF2 search for a saddle and its ends in our DFT code, with the learned potential PET-MAD choosing the steps (187 atoms): 11,508 s on 16 vCPUs (AMD EPYC).", "r²SCAN+rVV10 single point on a slab in our DFT code, with a search for lower electronic states (156 atoms): 366 s on 16 vCPUs (Intel Xeon).", "optB88-vdW single point on a slab in our DFT code, with a search for lower electronic states (156 atoms): 122 s on 16 vCPUs (Intel Xeon).", "RPBE single point on a slab in our DFT code, with a search for lower electronic states (156 atoms): 94 s on 16 vCPUs (Intel Xeon).", "rev-vdW-DF2 single point on a slab in our DFT code, with a search for lower electronic states (187 atoms): 447 s on 32 vCPUs (AMD EPYC).", "r²SCAN+rVV10 single point on a slab in our DFT code, with a search for lower electronic states (187 atoms): 681 s on 32 vCPUs (Intel Xeon).", "optB88-vdW single point on a slab in our DFT code, with a search for lower electronic states (187 atoms): 604 s on 32 vCPUs (Intel Xeon).", "RPBE single point on a slab in our DFT code, with a search for lower electronic states (187 atoms): 265 s on 32 vCPUs (AMD EPYC).", "rev-vdW-DF2 force constants of an adsorbate by finite differences in our DFT code, 6 runs (187 atoms): 3,515 to 7,375 s each on 16 vCPUs (Intel Xeon)."]}